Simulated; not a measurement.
{"formula": "Cs2Mn3Br8", "space_group": "C2/m", "property": "magnetic ground state among collinear orders", "method": {"name": "r²SCAN+U+rVV10 (U = 1.7 eV on Mn)", "program": "dft", "known_error": "On oxides and halides with a U in our tests, it told rightly whether a magnet has a net moment or is an antiferromagnet in 158 of 184, missed measured ordered moments by 0.3 μB on average, and gave an order to 10 of 11 that really have none. Its competing phases and elements may have used any of our builds. Put on one zero, their energies agreed within 0.13 meV per atom in nine of ten, but about one magnetic run in fifty ended in another state."}, "notes": ["The moments are spins alone, and a site's is that within a sphere whose radius is about 0.4 of its atom's shortest bond.", "A label such as Mn1 counts that element's sites, in the structure's order.", "In our tests on five chlorides and bromides, the gap in r²SCAN with a U was up to 1.5 eV too narrow."], "caution": "Some of these results are doubtful; see the notes after them.", "values": {"magnetic_order": "antiferromagnetic", "kind_of_order_is_decided_in_this_method": true, "net_moment_μB_per_formula_unit": 0.0, "site_moments_μB": {"Mn1": [4.55, -4.55], "Mn2": [4.56, -4.56], "Br1": [0.05, -0.05], "Br3": [0.04, -0.04]}, "list_of_orders": [{"order": "the ground state's order (spins opposed in all of the Mn2–Mn2 pairs at 3.82 Å, none of the Mn1–Mn2 pairs at 4.03 Å, none of the Mn2–Mn2 pairs at 4.14 Å and half of the Mn1–Mn2 pairs at 8.52 Å)", "energy_meV_per_magnetic_atom": -0.7}, {"order": "spins opposed in none of the Mn2–Mn2 pairs at 3.82 Å, none of the Mn1–Mn2 pairs at 4.03 Å, none of the Mn2–Mn2 pairs at 4.14 Å and all of the Mn1–Mn2 pairs at 8.52 Å", "energy_meV_per_magnetic_atom": 0.0}, {"order": "parallel spins", "energy_meV_per_magnetic_atom": 0}]}, "structure": {"cell": {"a": 17.177, "b": 7.958, "c": 6.926, "beta": 106.38}, "sites": [["Cs", "4i", 0.2586, 0, 0.8289], ["Mn", "2a", 0, 0, 0], ["Mn", "4h", 0, 0.2599, 0.5], ["Br", "4i", 0.0916, 0, 0.3932], ["Br", "4i", 0.4001, 0, 0.5529], ["Br", "8j", 0.0874, 0.2373, 0.8858]], "relaxed_in": "r²SCAN+U+rVV10 (U = 1.7 eV on Mn)", "starting_structure": "a guess, made by putting other elements into a known structure and scaling its cell"}, "ground_state": {"method": "r²SCAN+U+rVV10", "program": "dft", "energy_above_hull_meV_per_atom": 72}, "notes_on_the_results": {"notes": ["By their coarse meshes of k-points, the list's energies can be several meV off.", "Spins are opposed in all of the Mn2–Mn2 pairs at 3.82 Å and in none of the Mn1–Mn2 pairs at 4.03 Å. The spins form (110) layers 1.9 to 3.4 Å apart, three up and three down.", "This is the lowest state found from 12 collinear starts. The list's distances and energies, per Mn, are from rougher runs with fewer k-points, on the structure relaxed from parallel spins. With the full k-points, and relaxed only where that promised a gain, this state lies 0.7 meV per Mn below parallel spins. Relaxing this order promised next to no gain, so its structure is the one to which the parallel start relaxed. The list leaves out further states, from +0.6 up."]}}